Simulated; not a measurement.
{"stack_from_the_bottom_up": "RhAl(110) | 7 atomic planes of Ta-terminated rock-salt TaN(111) | RhAl(110)", "subject": "The electrical resistance and the adhesion of a thin crystalline layer between two conductors, as at the floor of a via in a chip's wiring.", "series": ["Conductors on both sides of 7 atomic planes of Ta-terminated rock-salt TaN(111) (what changes is the conductor, and with it the match of the lattices)", "Liners between two crystals of RhAl(110) (what changes is the liner, which is one sheet, a film of about 1 nm, or a few such films)"], "method": {"structure": "Plane-wave PAW r²SCAN in our DFT code, at 0 K, with a smooth cutoff centred on 510 eV and no spin–orbit coupling. The slab has 244 atoms and 100 Å², with vacuum beyond it and a dipole correction. Its crystals share one plane lattice, at which each bulk was relaxed along the normal. Each lead's outer planes keep that bulk's spacing, and the upper ones move as one block. The rest was relaxed with 8 k-points in the plane and 0.2 eV of Gaussian smearing, without spin.", "search": "The learned potentials PET-MAD-XS and PET-MAD proposed forms, in 360 relaxations and short anneals. Those varied each crystal's translation and twin, and the number of each lead's atoms at its face (by whole formula units), which come from or go to its bulk. 2 of 2 independent searches ended within 0.01 J/m² of PET-MAD's lowest. r²SCAN relaxed 6 forms, and the lowest that kept both leads' crystals whole is given, whose start PET-MAD had put 0.01 J/m² over its own. The faces, their terminations and orientation, and the repeat were chosen, and not searched. The interfaces were kept sharp, so mixing and reaction weren't tried. A separate search, which let N move, follows the structure.", "resistance": "Landauer transmission at zero bias between two semi-infinite perfect crystals, from plane-wave PAW DFT in our DFT code, in r²SCAN, PBEsol and LAK (the meta-GGA of Lebeda, Aschebrock and Kümmel), all on one structure. The junction's potential comes from a slab of 404 atoms, with about 15 Å or more of each crystal, k-points that span 38 Å or more, a Gaussian smearing of 0.1 eV and no search for lower electronic states. Each crystal's potential comes from a bulk run of its own. The plane waves fade out smoothly around 510 eV in r²SCAN, 480 eV in PBEsol and 570 eV in LAK. The conductance per area, G, is averaged over the electrons' energies at 300 K, with the atoms at rest, and is summed over 50 inequivalent k-points in r²SCAN, on a fixed mesh of 16×6. With G₁ and G₂ the perfect crystals' ballistic conductances, the specific resistance is 1/G − (1/G₁ + 1/G₂)/2, a formula that takes the arriving electrons' directions to be randomised. 1 fΩ m² is 10⁻¹⁵ Ω m².", "adhesion": "The work of adhesion parts two materials. A bare lead is left with a perfect, pure face, for which any atoms come from or go to its bulk, and a film stays on its other side. The stack has the same layers from both ends, so only its upper side was parted. When the TaN that is bared at TaN | upper RhAl was relaxed from its form in the stack, 2 N came out through its Ta plane. So that half was relaxed again with the film put back on its sites, and kept its ideal face. That one is used, and lies 0.48 J/m² over the first. Putting the film back can also undo a distortion inside it, whose energy is then in the work. Each half keeps the stack's plane lattice, and was shaken and relaxed by r²SCAN, with no search for reconstructions. The energies are single points with 20 k-points and 0.15 eV of smearing, extrapolated to none, each with a search for lower electronic states, which tries other magnetic orders in r²SCAN only. PBEsol and RPBE use r²SCAN's structures, scaled evenly to their own mean volume of the two leads."}, "checks_and_errors": {"resistance": "This method missed its lab check. On sharp joins of 27 pairs of elemental metals, the main method differed from the resistances measured in cold, mostly sputtered multilayers by a factor of 1.8 on average, with 16 too high, and several off by over threefold. A magnet counted by a quarter of the sum of its two spins' resistances. Without the 4 pairs that mix most in those samples the mean factor was 1.6. Where two pairs' measurements differ by over 75%, it ordered them rightly 83% of the time. Through a layer of h-BN it was many orders of magnitude under the one measurement, whose transferred sheet may not have been in clean contact. We found no usable measurement for a conducting liner, a residue or a compound's join. As a second code, SIESTA with TBtrans repeated 88 of our smaller junctions in PBEsol, on the same structures and by the same formula. Of those, 53 had a liner or residue, and 81 were drawn at random. It gave no result on 2 more. It hadn't finished 2 more. Our DFT code's whole resistance differed from SIESTA's by a median 1.9%, and by at most 17%.", "adhesion": "Works of adhesion missed our lab check, on 12 similar pairs, nearly all with Cu. Clean cells at 0 K differed from the measurements, most of which were made hot, by 99% of their size on average (10 too high).", "our_tests_of_these_stacks": "In 12 stacks, longer leads with refined k-points moved the resistance by under 4%, but by 9% through graphene. In eight, denser k-points moved the work by under 1%. Relaxing 4 Å more of each lead moved the work by up to 3%, and the resistance by up to 4% in six joins and by 5, 9 and 21% through three crystalline films. In 11 such stacks drawn at random, a search of twice the effort from another seed found a form over 0.01 J/m² lower once, by 0.08 J/m². The match matters more: Mo(001) | TiN(001) | Mo(001) had about three times the resistance and twice the adhesion with Mo[100] along TiN[110], atom for atom, as with their cube axes aligned, at 8:9 cells. ", "limits": "The film has no vacancies or grain boundaries, and its atoms are at rest, so it lacks a real film's own resistivity, and its resistance needn't rise with its thickness. A real liner is often amorphous, off its formula or oxidised. A small repeat has no widely spaced misfit dislocations, and fixes the crystals' orientation and strain. The given work keeps TaN's Ta face ideal, both in the stack and bare, though the bare face is only a local minimum. "}, "layers_in_r²SCAN": {"lower RhAl": {"crystal": "CsCl type", "surface_cells": 8, "principal_strains_in_the_plane_percent": [1.5, -1.4], "strain_along_the_normal_percent": -0.1}, "TaN": {"crystal": "rock salt", "surface_cells": 12, "principal_strains_in_the_plane_percent": [2.9, -2.8], "height_from_its_lowest_atom_to_its_highest_A": 7.87, "mean_and_largest_distance_of_an_atom_from_its_crystal's_site_A": [0.35, 0.73], "least_angle_between_its_closest_rows_of_metal_atoms_and_those_of_the_crystal_below_deg": 7}, "upper RhAl": {"crystal": "CsCl type", "surface_cells": 8, "principal_strains_in_the_plane_percent": [1.5, -1.4], "strain_along_the_normal_percent": -0.1, "least_angle_between_its_closest_rows_of_metal_atoms_and_those_of_the_crystal_below_deg": 7}, "atoms_added_to_the_lower_and_the_upper_lead's_perfect_face": [0, 0]}, "resistance": {"by_method": {"r²SCAN": {"specific_resistance_fOhm_m2": 11.9, "conductance_per_fOhm_m2": 0.06952, "perfect_crystal's_ballistic_conductance_per_fOhm_m2": 0.399, "percent_of_channels_reflected": 82.6, "change_in_the_resistance_on_every_other_k_point_percent": 5.7}, "PBEsol": {"specific_resistance_fOhm_m2": 11.5, "conductance_per_fOhm_m2": 0.07183, "perfect_crystal's_ballistic_conductance_per_fOhm_m2": 0.409, "percent_of_channels_reflected": 82.5, "program's_estimate_of_the_k_sum's_error_in_the_conductance_percent": 0.8}, "LAK": {"specific_resistance_fOhm_m2": 11.5, "conductance_per_fOhm_m2": 0.07098, "perfect_crystal's_ballistic_conductance_per_fOhm_m2": 0.385, "percent_of_channels_reflected": 81.6, "change_in_the_resistance_on_every_other_k_point_percent": 4.3}}, "range_across_methods_as_percent_of_their_mean": 3.4, "what_it_adds_to_a_via_of_10_by_10_nm_in_r²SCAN_ohm": 119}, "adhesion": {"TaN | upper RhAl": {"work_of_adhesion_J_m2": {"r²SCAN": 4.21, "PBEsol": 4.37, "RPBE": 3.56}, "work_functions_of_the_parted_faces_in_r²SCAN_eV": {"lower half": 4.94, "upper half": 4.9}}}, "with_copper_for_comparison": {"Cu(111) | 7 atomic planes of Ta-terminated rock-salt TaN(111) | Cu(111)": {"specific_resistance_fOhm_m2": {"r²SCAN": 2.15, "PBEsol": 2.08, "LAK": 2.22}, "least_work_of_adhesion_J_m2": {"r²SCAN": 4.02, "PBEsol": 4.27, "RPBE": 3.26}, "notes": ["These values are for the TaN's ideal Ta face. The lowest form that we found with N moved out from beneath such a face (2 N at the lower face and 2 N at the upper face, where each plane has 9 sites) is 0.63 J/m² lower in r²SCAN (8% of the two interfaces' summed works). Its resistance in fΩ m² is 3.26 in r²SCAN, 3.02 in PBEsol and 3.39 in LAK. Parting that form where it has such N takes 3.08 and 3.06 J/m² in r²SCAN, counted to bare TaN that keeps the moved N, and not to the ideal bare face, which mostly lies higher. That form also has the other twin and another number of atoms at a conductor's face."]}}, "bonds_and_charges_in_r²SCAN": {"lower RhAl | TaN": {"spacing_of_the_two_first_layers_A": 2.37, "their_ranges_of_heights_A": [0.38, 0.18], "pairs_of_the_two_materials": {"Al-N": {"shortest_A": 3.77}, "Al-Ta": {"shortest_A": 2.69, "within_3.19_A": {"per_nm2": 17.9, "mean_A": 2.86}}, "Rh-N": {"shortest_A": 3.52}, "Rh-Ta": {"shortest_A": 2.53, "within_3.44_A": {"per_nm2": 17.9, "mean_A": 2.87}}}, "atoms_at_the_interface": {"lower RhAl": {"Al": {"atoms": 8}, "Rh": {"atoms": 8}}, "TaN": {"Ta": {"atoms": 12}}}}, "TaN | upper RhAl": {"spacing_of_the_two_first_layers_A": 2.37, "their_ranges_of_heights_A": [0.18, 0.39], "pairs_of_the_two_materials": {"N-Al": {"shortest_A": 3.77}, "N-Rh": {"shortest_A": 3.52}, "Ta-Al": {"shortest_A": 2.69, "within_3.19_A": {"per_nm2": 17.9, "mean_A": 2.86}}, "Ta-Rh": {"shortest_A": 2.53, "within_3.44_A": {"per_nm2": 17.9, "mean_A": 2.87}}}, "atoms_at_the_interface": {"TaN": {"Ta": {"atoms": 12}}, "upper RhAl": {"Rh": {"atoms": 8}, "Al": {"atoms": 8}}}}, "the leads' deeper relaxed planes": {"lower RhAl": {"Al": {"atoms": 16}, "Rh": {"atoms": 16}}, "upper RhAl": {"Rh": {"atoms": 16}, "Al": {"atoms": 16}}}}, "notes": ["These values are for the TaN's ideal Ta face. The lowest form that we found with N moved out from beneath such a face (1 N at the lower face, where each plane has 12 sites) is 0.07 J/m² higher in r²SCAN (1.7% of that interface's work).", "The TaN is buckled or distorted, with its atoms 0.3 Å from its crystal's sites on average, and up to 0.7 Å.", "r²SCAN found moments of up to 0.2 μB in the lower half, counting the slab's far faces. The other methods' single points lost them, so those moments may be an artefact of r²SCAN."], "structure": {"about": "The relaxed slab. Its first 32 atoms and its next 32 are perfect crystal, which the lower and the upper lead continue.", "cell_A": [[6.044, 0.0, 0.0], [0.0, 16.6176, 0.0], [0.0, 0.0, 43.0]], "atoms_A": [["Al", 1.511, 10.386, 8.604], ["Al", 1.511, 14.54, 8.604], ["Al", 1.511, 2.077, 8.604], ["Al", 1.511, 6.232, 8.604], ["Al", 4.533, 10.386, 8.604], ["Al", 4.533, 14.54, 8.604], ["Al", 4.533, 2.077, 8.604], ["Al", 4.533, 6.232, 8.604], ["Rh", 0.0, 8.309, 8.604], ["Rh", 0.0, 12.463, 8.604], ["Rh", 0.0, 0.0, 8.604], ["Rh", 0.0, 4.154, 8.604], ["Rh", 3.022, 8.309, 8.604], ["Rh", 3.022, 12.463, 8.604], ["Rh", 3.022, 0.0, 8.604], ["Rh", 3.022, 4.154, 8.604], ["Al", 1.511, 8.309, 6.5], ["Al", 1.511, 12.463, 6.5], ["Al", 1.511, 0.0, 6.5], ["Al", 1.511, 4.154, 6.5], ["Al", 4.533, 8.309, 6.5], ["Al", 4.533, 12.463, 6.5], ["Al", 4.533, 0.0, 6.5], ["Al", 4.533, 4.154, 6.5], ["Rh", 0.0, 6.232, 6.5], ["Rh", 0.0, 10.386, 6.5], ["Rh", 0.0, 14.54, 6.5], ["Rh", 0.0, 2.077, 6.5], ["Rh", 3.022, 6.232, 6.5], ["Rh", 3.022, 10.386, 6.5], ["Rh", 3.022, 14.54, 6.5], ["Rh", 3.022, 2.077, 6.5], ["Rh", 1.492, 15.792, 33.681], ["Rh", 1.492, 3.329, 33.681], ["Rh", 1.492, 7.483, 33.681], ["Rh", 1.492, 11.638, 33.681], ["Rh", 4.514, 15.792, 33.681], ["Rh", 4.514, 3.329, 33.681], ["Rh", 4.514, 7.483, 33.681], ["Rh", 4.514, 11.638, 33.681], ["Al", 3.003, 1.252, 33.681], ["Al", 3.003, 5.406, 33.681], ["Al", 3.003, 9.56, 33.681], ["Al", 3.003, 13.715, 33.681], ["Al", 6.025, 1.252, 33.681], ["Al", 6.025, 5.406, 33.681], ["Al", 6.025, 9.56, 33.681], ["Al", 6.025, 13.715, 33.681], ["Rh", 1.492, 1.252, 35.785], ["Rh", 1.492, 5.406, 35.785], ["Rh", 1.492, 9.56, 35.785], ["Rh", 1.492, 13.715, 35.785], ["Rh", 4.514, 1.252, 35.785], ["Rh", 4.514, 5.406, 35.785], ["Rh", 4.514, 9.56, 35.785], ["Rh", 4.514, 13.715, 35.785], ["Al", 3.003, 3.329, 35.785], ["Al", 3.003, 7.483, 35.785], ["Al", 3.003, 11.638, 35.785], ["Al", 3.003, 15.792, 35.785], ["Al", 6.025, 3.329, 35.785], ["Al", 6.025, 7.483, 35.785], ["Al", 6.025, 11.638, 35.785], ["Al", 6.025, 15.792, 35.785], ["Al", 1.485, 16.58, 14.948], ["Al", 1.436, 4.156, 15.021], ["Al", 1.452, 8.319, 14.999], ["Al", 1.595, 12.481, 14.652], ["Al", 4.507, 16.58, 14.948], ["Al", 4.458, 4.156, 15.021], ["Al", 4.474, 8.319, 14.999], ["Al", 4.617, 12.481, 14.652], ["Rh", 0.085, 14.46, 14.867], ["Rh", 5.98, 2.097, 15.036], ["Rh", 5.967, 6.222, 14.98], ["Rh", 0.028, 10.484, 14.963], ["Rh", 3.107, 14.46, 14.867], ["Rh", 2.958, 2.097, 15.036], ["Rh", 2.945, 6.222, 14.98], ["Rh", 3.05, 10.484, 14.963], ["Al", 1.548, 14.556, 12.779], ["Al", 1.484, 2.082, 12.887], ["Al", 1.476, 6.228, 12.854], ["Al", 1.524, 10.371, 12.818], ["Al", 4.57, 14.556, 12.779], ["Al", 4.506, 2.082, 12.887], ["Al", 4.498, 6.228, 12.854], ["Al", 4.546, 10.371, 12.818], ["Rh", 0.045, 12.453, 12.665], ["Rh", -0.004, 0.009, 12.827], ["Rh", 6.009, 4.153, 12.831], ["Rh", 6.026, 8.312, 12.853], ["Rh", 3.067, 12.453, 12.665], ["Rh", 3.018, 0.009, 12.827], ["Rh", 2.987, 4.153, 12.831], ["Rh", 3.004, 8.312, 12.853], ["Al", 1.529, 12.457, 10.635], ["Al", 1.51, 0.019, 10.704], ["Al", 1.496, 4.153, 10.72], ["Al", 1.505, 8.297, 10.714], ["Al", 4.551, 12.457, 10.635], ["Al", 4.532, 0.019, 10.704], ["Al", 4.518, 4.153, 10.72], ["Al", 4.527, 8.297, 10.714], ["Rh", 0.005, 10.355, 10.692], ["Rh", 0.012, 14.564, 10.683], ["Rh", 6.035, 2.083, 10.727], ["Rh", 6.031, 6.233, 10.726], ["Rh", 3.027, 10.355, 10.692], ["Rh", 3.034, 14.564, 10.683], ["Rh", 3.013, 2.083, 10.727], ["Rh", 3.009, 6.233, 10.726], ["Ta", 4.25, 12.254, 17.311], ["Ta", 1.228, 12.254, 17.311], ["Ta", 2.868, 9.369, 17.248], ["Ta", 5.89, 9.369, 17.249], ["Ta", 1.394, 6.517, 17.282], ["Ta", 4.416, 6.517, 17.282], ["Ta", 5.926, 4.044, 17.39], ["Ta", 2.904, 4.044, 17.39], ["Ta", 4.394, 1.382, 17.355], ["Ta", 1.372, 1.382, 17.355], ["Ta", 2.83, 15.387, 17.209], ["Ta", 5.852, 15.387, 17.208], ["N", 4.374, 10.202, 18.47], ["N", 1.352, 10.202, 18.47], ["N", 2.888, 7.576, 18.48], ["N", 5.91, 7.576, 18.48], ["N", 1.381, 4.797, 18.851], ["N", 4.403, 4.797, 18.851], ["N", 5.904, 2.25, 18.614], ["N", 2.882, 2.25, 18.614], ["N", 4.311, 16.011, 18.666], ["N", 1.289, 16.011, 18.666], ["N", 2.768, 13.522, 18.248], ["N", 5.79, 13.522, 18.247], ["Ta", 2.855, 11.37, 19.552], ["Ta", 5.877, 11.37, 19.552], ["Ta", 1.362, 8.384, 19.874], ["Ta", 4.384, 8.384, 19.874], ["Ta", 5.903, 5.925, 19.99], ["Ta", 2.881, 5.925, 19.99], ["Ta", 4.398, 2.772, 20.075], ["Ta", 1.376, 2.772, 20.075], ["Ta", 2.787, 0.374, 19.856], ["Ta", 5.809, 0.374, 19.857], ["Ta", 1.272, 13.903, 19.775], ["Ta", 4.295, 13.903, 19.775], ["N", 2.881, 9.655, 20.743], ["N", 5.903, 9.655, 20.743], ["N", 1.371, 6.133, 21.542], ["N", 4.393, 6.133, 21.542], ["N", 5.893, 3.819, 21.259], ["N", 2.871, 3.819, 21.259], ["N", 4.29, 0.794, 21.365], ["N", 1.268, 0.794, 21.365], ["N", 2.783, 14.993, 20.915], ["N", 5.805, 14.993, 20.915], ["N", 1.353, 11.967, 21.026], ["N", 4.375, 11.967, 21.026], ["Ta", 1.369, 9.864, 22.295], ["Ta", 4.391, 9.864, 22.294], ["Ta", 5.895, 7.404, 22.412], ["Ta", 2.873, 7.404, 22.412], ["Ta", 4.37, 4.417, 22.732], ["Ta", 1.348, 4.417, 22.732], ["Ta", 2.782, 1.882, 22.508], ["Ta", 5.804, 1.882, 22.508], ["Ta", 1.284, 15.412, 22.422], ["Ta", 4.306, 15.412, 22.422], ["Ta", 5.899, 13.015, 22.21], ["Ta", 2.877, 13.015, 22.21], ["N", 1.375, 8.212, 23.805], ["N", 4.397, 8.212, 23.805], ["N", 5.887, 5.584, 23.814], ["N", 2.865, 5.584, 23.814], ["N", 4.28, 2.266, 24.034], ["N", 1.258, 2.266, 24.034], ["N", 2.802, 16.393, 23.615], ["N", 5.824, 16.393, 23.615], ["N", 1.362, 13.54, 23.67], ["N", 4.384, 13.54, 23.67], ["N", 5.909, 10.993, 23.433], ["N", 2.887, 10.993, 23.433], ["Ta", 5.921, 9.272, 25.002], ["Ta", 2.899, 9.272, 25.002], ["Ta", 4.379, 6.418, 25.036], ["Ta", 1.357, 6.418, 25.036], ["Ta", 2.749, 3.53, 24.974], ["Ta", 5.771, 3.53, 24.974], ["Ta", 1.318, 0.4, 25.074], ["Ta", 4.34, 0.4, 25.074], ["Ta", 5.897, 14.407, 24.93], ["Ta", 2.875, 14.407, 24.93], ["Ta", 4.408, 11.745, 24.894], ["Ta", 1.386, 11.745, 24.894], ["Rh", 1.423, 9.568, 27.304], ["Rh", 1.435, 13.695, 27.249], ["Rh", 1.569, 1.333, 27.416], ["Rh", 1.519, 5.304, 27.321], ["Rh", 4.445, 9.568, 27.304], ["Rh", 4.457, 13.695, 27.249], ["Rh", 4.591, 1.333, 27.416], ["Rh", 4.541, 5.304, 27.321], ["Al", 2.935, 11.635, 27.263], ["Al", 2.979, 15.83, 27.335], ["Al", 3.078, 3.311, 27.638], ["Al", 2.952, 7.47, 27.285], ["Al", 5.957, 11.635, 27.263], ["Al", 6.001, 15.83, 27.335], ["Al", 0.056, 3.311, 27.638], ["Al", 5.974, 7.47, 27.285], ["Rh", 1.461, 11.637, 29.452], ["Rh", 1.488, 15.782, 29.457], ["Rh", 1.534, 3.338, 29.622], ["Rh", 1.478, 7.478, 29.431], ["Rh", 4.483, 11.637, 29.452], ["Rh", 4.51, 15.783, 29.457], ["Rh", 4.556, 3.338, 29.622], ["Rh", 4.5, 7.478, 29.431], ["Al", 2.979, 13.71, 29.396], ["Al", 3.037, 1.235, 29.505], ["Al", 3.015, 5.421, 29.467], ["Al", 2.972, 9.562, 29.429], ["Al", 6.001, 13.71, 29.396], ["Al", 0.015, 1.235, 29.505], ["Al", 6.037, 5.421, 29.467], ["Al", 5.994, 9.562, 29.43], ["Rh", 1.484, 13.709, 31.556], ["Rh", 1.504, 1.227, 31.602], ["Rh", 1.497, 5.436, 31.594], ["Rh", 1.48, 9.558, 31.558], ["Rh", 4.506, 13.709, 31.556], ["Rh", 4.526, 1.227, 31.602], ["Rh", 4.519, 5.436, 31.594], ["Rh", 4.502, 9.558, 31.558], ["Al", 3.002, 15.773, 31.581], ["Al", 3.019, 3.334, 31.651], ["Al", 2.998, 7.494, 31.57], ["Al", 2.99, 11.639, 31.564], ["Al", 6.024, 15.773, 31.581], ["Al", -0.003, 3.334, 31.651], ["Al", 6.02, 7.494, 31.57], ["Al", 6.012, 11.639, 31.564]]}, "forms_with_N_moved_into_an_interface": {"method": "A separate search moved N from the plane just beneath either Ta face into the interface, and left vacancies. An N counts as moved if it ends beyond the outer Ta plane's mean height. In 225 relaxations, the learned potentials PET-MAD-XS and PET-MAD varied how many moved, their places and the crystals' translation. r²SCAN relaxed their lowest form for 3 counts of moved N. The share between the two faces is the potentials' choice, and an energy covers both. N wasn't taken from deeper planes or dissolved in a neighbour, so a lower form may well exist, and no barrier was calculated. The single points, transmissions and partings are made as for the given form, and the last two only where this one is lower.", "r²SCAN_energy_over_the_lowest_ideal_form_on_the_relaxations'_k_points_J_m2": {"1 N at the lower face and 0 at the upper": 0.07, "1 N at the lower face and 1 at the upper": 0.17, "3 N at the lower face and 0 at the upper": 0.34}, "the_lowest": {"form": "At lower RhAl | TaN, 1 N, for a plane's 12, lies 0.9 Å beyond the mean height of the TaN's outer Ta plane, and 2.0 Å from the nearest atom (Rh) of the other material.", "single_point_energy_over_the_given_form_J_m2": {"r²SCAN": 0.07, "PBEsol": 0.05, "RPBE": 0.05}}}, "run_times": ["r²SCAN relaxation of a bulk crystal, in our DFT code (2 atoms): 10 s on 16 vCPUs (AMD EPYC).", "r²SCAN relaxation of a bulk crystal, in our DFT code (2 atoms): 6 s on 8 vCPUs (AMD EPYC).", "r²SCAN relaxation of the bulk crystals on their common plane lattice, in our DFT code (2 atoms): 226 s on 16 vCPUs (Intel Xeon).", "search for the stack's forms with the learned potentials PET-MAD-XS and PET-MAD, 2 runs (244 atoms): 1,317 to 1,535 s each on 16 vCPUs (AMD EPYC, Intel Xeon).", "r²SCAN relaxation of the stack, in our DFT code, 9 runs (242 to 244 atoms): 101 to 337 s each on one H100.", "r²SCAN single point of a strained bulk crystal, in our DFT code (2 atoms): 87 s on 16 vCPUs (Intel Xeon).", "r²SCAN single point, in our DFT code, 3 runs (164 to 244 atoms): 192 to 296 s each on one H100.", "r²SCAN relaxation of one of the parted halves, in our DFT code, 2 runs (164 atoms): 74 to 108 s each on one H100.", "PBEsol relaxation of a bulk crystal, in our DFT code (2 atoms): 12 s on 16 vCPUs (AMD EPYC).", "PBEsol single point, in our DFT code, 3 runs (164 to 244 atoms): 71 to 101 s each on one H100.", "RPBE relaxation of a bulk crystal, in our DFT code (2 atoms): 14 s on 16 vCPUs (AMD EPYC).", "RPBE single point, in our DFT code, 3 runs (164 to 244 atoms): 92 to 128 s each on one H100.", "r²SCAN relaxation of one of the parted halves, in our DFT code (80 atoms): 177 s on 16 vCPUs (Intel Xeon).", "r²SCAN single point, in our DFT code (80 atoms): 1,074 s on 16 vCPUs (AMD EPYC).", "PBEsol single point, in our DFT code (80 atoms): 375 s on 16 vCPUs (AMD EPYC).", "RPBE single point, in our DFT code (80 atoms): 369 s on 16 vCPUs (AMD EPYC).", "r²SCAN transmission in our DFT code (404 atoms): 308 s on one H100.", "PBEsol transmission in our DFT code, 2 runs (404 atoms): 320 to 1,929 s each on one H100.", "LAK transmission in our DFT code (404 atoms): 376 s on one H100.", "search for forms with N moved into an interface with the learned potentials PET-MAD-XS and PET-MAD (244 atoms): 660 s on 16 vCPUs (AMD EPYC)."]}